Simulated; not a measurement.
{"material": "amorphous HfO₂ on InAs", "family": "amorphous insulators on silicon, germanium and other cubic channels", "design": {"channel": "InAs", "host": "Hf", "guest": null, "share": 0.1, "nitrogen": 0}, "what": "one periodic stack of amorphous HfO₂ and InAs(001), with two interfaces", "formula": "Hf50In48As40O112", "method": "A stack is periodic, with two abrupt interfaces on InAs(001), and has no native oxide, interlayer, hydrogen or fixed charge. Both of the channel's faces end in In. The insulator has just enough extra anions to take the electrons of the faces' cut bonds. The insulator was melted and quenched between the faces by the learned potential PET-MAD, with every mass set to 25 u, under restraints that keep the channel whole, its back bonds free of anions, the anions apart and the film unpolarised. Then r²SCAN relaxed it for up to about eight steps at one k-point, with the channel's inner planes held, and lined up the two sides by the potentials at their atoms. The insulator's edges are medians over 6 cells of the glass alone, which PET-MAD quenched and r²SCAN relaxed. They are from PBE0 with 1/ε∞ of exact exchange, in one snapshot of PET-MAD's zero-point and 300 K vibrations. The channel's edges are HSE06's at r²SCAN's lattice, with the valence edge raised as spin–orbit coupling raises r²SCAN's. The code is our DFT code, but for the channel's lattice and spin–orbit shift and the glass's ε∞, which are VASP's.", "check_against_measurements": {"summary": "This method failed its check, against internal photoemission from one group on 12 channels and photoemission from seven groups on silicon. Between channels, a change in the insulator's conduction edge over the channel's valence edge was 0.68 eV off (root mean square), where 0.5 was allowed and predicting no change gives 0.70. A change of insulator was 0.69 eV off for electrons, against 0.64, and 0.87 for holes, against 0.92. Without silica, both were about twice as far off as predicting no change. Against internal photoemission, the conduction edges of insulators other than silica lay 0.5 eV too low on silicon, on average, and 0.5 eV too high on germanium. Barriers for holes were 0.7 eV too high on average, and Al₂O₃'s and HfO₂'s on silicon 0.9 to 2.3 eV too high. Nine of the alloy channels weren't compared, SiGe among them. The channel's gap, which the barrier for electrons subtracts, is unchecked, as are the density, the permittivity and the bonds.", "properties": {}}, "caveats": ["The potential feels no long-range field, and it sets where the ions near the interface end up, and so the interface's dipole. Melting eight pairs again in r²SCAN moved their mean barriers by up to 0.7 eV, and the standard errors leave that out.", "A stack has a gap if r²SCAN gives it over 0.3 eV at its one k-point. The others are averaged in, and the mean is unsound if they are the majority.", "By our own rule, a cell is partly crystallised if its cations' strongest Bragg peak is over half a perfect crystal's. Glassy ones have 0.15 to 0.4 of it, and some lie between.", "The hybrid's gaps of these glasses can miss those of real films by about 2 eV either way. Silica's is 9.9 eV against a measured 8.9 (Afanas'ev and Stesmans, 2000)."], "this_stack": {"electron_barrier_ev": 3.56, "hole_barrier_ev": 2.437, "r2scan_gap_at_one_k_point_ev": 1.116}, "mean_of_all_stacks": {"electron_barrier_ev": 3.348, "hole_barrier_ev": 2.649, "percent_with_a_gap": 100.0}, "partly_crystallised": false, "strongest_bragg_peak_of_the_cations": 0.201, "mean_atom_of_the_channel_faces": {"bonds_to_insulator_anions": 2.5, "bonds_to_insulator_cations": 0.062, "bonds_along_the_face": 0.0, "share_with_under_four_bonds": 0.0}, "largest_force_left_ev_angstrom": 0.077, "quench_ps": 13.8, "structure_from_learned_potential": {"lattice_angstrom": [[12.219, 0.0, 0.0], [0.0, 12.219, 0.0], [0.0, 0.0, 32.694]], "sites_fractional": [["In", 0.9939, 0.0387, 0.4674], ["In", 0.257, 0.2331, 0.4726], ["In", 0.0285, 0.5124, 0.4642], ["In", 0.2316, 0.7407, 0.453], ["In", 0.4867, 0.9386, 0.4806], ["In", 0.7801, 0.252, 0.4753], ["In", 0.4858, 0.4865, 0.4662], ["In", 0.8041, 0.7861, 0.4736], ["As", 0.144, 0.3704, 0.4203], ["As", 0.3908, 0.1065, 0.4313], ["As", 0.1119, 0.8923, 0.4211], ["As", 0.3797, 0.6221, 0.4167], ["As", 0.6329, 0.3725, 0.4249], ["As", 0.8727, 0.1422, 0.415], ["As", 0.6373, 0.8675, 0.4276], ["As", 0.8895, 0.6342, 0.4219], ["In", 0.0097, 0.2615, 0.3724], ["In", 0.2551, 0.0044, 0.3763], ["In", 0.0043, 0.7552, 0.3723], ["In", 0.2527, 0.4987, 0.3718], ["In", 0.5043, 0.2496, 0.3774], ["In", 0.7469, 0.0015, 0.375], ["In", 0.5072, 0.754, 0.3744], ["In", 0.7517, 0.5035, 0.3762], ["As", 0.125, 0.125, 0.327], ["As", 0.375, 0.375, 0.327], ["As", 0.125, 0.625, 0.327], ["As", 0.375, 0.875, 0.327], ["As", 0.625, 0.125, 0.327], ["As", 0.875, 0.375, 0.327], ["As", 0.625, 0.625, 0.327], ["As", 0.875, 0.875, 0.327], ["In", 0.0, 0.0, 0.2803], ["In", 0.25, 0.25, 0.2803], ["In", 0.0, 0.5, 0.2803], ["In", 0.25, 0.75, 0.2803], ["In", 0.5, 0.0, 0.2803], ["In", 0.75, 0.25, 0.2803], ["In", 0.5, 0.5, 0.2803], ["In", 0.75, 0.75, 0.2803], ["As", 0.125, 0.375, 0.2336], ["As", 0.375, 0.125, 0.2336], ["As", 0.125, 0.875, 0.2336], ["As", 0.375, 0.625, 0.2336], ["As", 0.625, 0.375, 0.2336], ["As", 0.875, 0.125, 0.2336], ["As", 0.625, 0.875, 0.2336], ["As", 0.875, 0.625, 0.2336], ["In", 0.0, 0.25, 0.1869], ["In", 0.25, 0.0, 0.1869], ["In", 0.0, 0.75, 0.1869], ["In", 0.25, 0.5, 0.1869], ["In", 0.5, 0.25, 0.1869], ["In", 0.75, 0.0, 0.1869], ["In", 0.5, 0.75, 0.1869], ["In", 0.75, 0.5, 0.1869], ["As", 0.125, 0.125, 0.1402], ["As", 0.375, 0.375, 0.1402], ["As", 0.125, 0.625, 0.1402], ["As", 0.375, 0.875, 0.1402], ["As", 0.625, 0.125, 0.1402], ["As", 0.875, 0.375, 0.1402], ["As", 0.625, 0.625, 0.1402], ["As", 0.875, 0.875, 0.1402], ["In", 0.9968, 0.0029, 0.0929], ["In", 0.2498, 0.2468, 0.0929], ["In", 0.9989, 0.5024, 0.0948], ["In", 0.2507, 0.75, 0.0937], ["In", 0.4948, 0.0076, 0.0946], ["In", 0.7431, 0.2544, 0.0928], ["In", 0.491, 0.5096, 0.0959], ["In", 0.7467, 0.7584, 0.0934], ["As", 0.1122, 0.3659, 0.048], ["As", 0.3859, 0.1385, 0.042], ["As", 0.142, 0.8911, 0.047], ["As", 0.3592, 0.611, 0.0461], ["As", 0.6246, 0.4025, 0.0492], ["As", 0.8473, 0.1051, 0.0473], ["As", 0.6209, 0.8877, 0.0491], ["As", 0.8895, 0.6424, 0.0477], ["In", 0.9482, 0.263, 0.0126], ["In", 0.2911, 0.9881, 0.9968], ["In", 0.0468, 0.7366, 0.0044], ["In", 0.2376, 0.4676, 0.9956], ["In", 0.4932, 0.2957, 0.0003], ["In", 0.7152, 0.9995, 0.9862], ["In", 0.4869, 0.7556, 0.0132], ["In", 0.7663, 0.5203, 0.0026], ["O", 0.7821, 0.2552, 0.7507], ["O", 0.1336, 0.3598, 0.7872], ["O", 0.9793, 0.3802, 0.5002], ["O", 0.0546, 0.3905, 0.8533], ["Hf", 0.1014, 0.5668, 0.6732], ["Hf", 0.5958, 0.9756, 0.7688], ["O", 0.1488, 0.6078, 0.9795], ["O", 0.2194, 0.488, 0.6995], ["Hf", 0.0316, 0.3405, 0.909], ["O", 0.4787, 0.2289, 0.5395], ["O", 0.9246, 0.251, 0.671], ["O", 0.1628, 0.3733, 0.941], ["O", 0.7722, 0.5967, 0.9446], ["O", 0.8179, 0.363, 0.989], ["O", 0.7141, 0.9665, 0.7277], ["O", 0.8912, 0.8571, 0.722], ["O", 0.8464, 0.0282, 0.6564], ["O", 0.6326, 0.8645, 0.645], ["O", 0.1772, 0.1139, 0.7877], ["O", 0.0213, 0.6352, 0.7192], ["O", 0.8173, 0.2269, 0.8766], ["O", 0.1657, 0.9125, 0.743], ["Hf", 0.9095, 0.4186, 0.6196], ["Hf", 0.0876, 0.6868, 0.8298], ["Hf", 0.0013, 0.9773, 0.6286], ["O", 0.7321, 0.6065, 0.8537], ["Hf", 0.38, 0.6263, 0.8034], ["O", 0.3698, 0.4091, 0.5841], ["Hf", 0.7712, 0.8924, 0.6745], ["O", 0.3548, 0.8188, 0.4883], ["O", 0.3726, 0.3839, 0.9693], ["Hf", 0.5958, 0.3835, 0.6491], ["O", 0.8918, 0.432, 0.913], ["O", 0.0619, 0.8263, 0.8618], ["O", 0.087, 0.0956, 0.6555], ["O", 0.8569, 0.7457, 0.8973], ["Hf", 0.4001, 0.9019, 0.8243], ["O", 0.5731, 0.9414, 0.8288], ["O", 0.1157, 0.2712, 0.7117], ["O", 0.4552, 0.7574, 0.8489], ["O", 0.2542, 0.2263, 0.6349], ["O", 0.6873, 0.1438, 0.5145], ["O", 0.4217, 0.9458, 0.7633], ["Hf", 0.448, 0.8216, 0.9185], ["O", 0.7739, 0.1326, 0.9483], ["Hf", 0.9571, 0.2498, 0.7327], ["O", 0.9911, 0.714, 0.5642], ["O", 0.6299, 0.316, 0.8037], ["O", 0.1247, 0.4864, 0.5556], ["O", 0.0985, 0.7955, 0.9486], ["O", 0.5243, 0.2628, 0.6174], ["O", 0.9603, 0.9832, 0.8177], ["O", 0.7881, 0.8329, 0.8181], ["Hf", 0.2479, 0.3905, 0.7453], ["O", 0.2424, 0.2558, 0.8672], ["O", 0.0327, 0.1902, 0.8804], ["Hf", 0.1142, 0.2313, 0.8267], ["O", 0.5103, 0.5166, 0.6419], ["O", 0.7369, 0.0724, 0.7969], ["O", 0.4505, 0.3979, 0.8733], ["Hf", 0.2703, 0.4346, 0.5376], ["O", 0.4789, 0.7059, 0.5902], ["O", 0.2366, 0.7837, 0.5709], ["O", 0.3746, 0.0746, 0.604], ["O", 0.9291, 0.5764, 0.6421], ["O", 0.9548, 0.5871, 0.8241], ["O", 0.9391, 0.0226, 0.5775], ["Hf", 0.7126, 0.5281, 0.5383], ["Hf", 0.3488, 0.1156, 0.7607], ["O", 0.2042, 0.7383, 0.696], ["O", 0.6705, 0.3907, 0.8895], ["Hf", 0.6273, 0.9979, 0.8837], ["O", 0.3093, 0.0485, 0.707], ["O", 0.2357, 0.632, 0.835], ["O", 0.393, 0.8629, 0.9757], ["O", 0.7214, 0.3659, 0.5194], ["Hf", 0.6294, 0.2596, 0.5564], ["Hf", 0.1862, 0.655, 0.9218], ["O", 0.6311, 0.8143, 0.8868], ["O", 0.1644, 0.9522, 0.6114], ["O", 0.5532, 0.7227, 0.9538], ["Hf", 0.1403, 0.9131, 0.9092], ["O", 0.5511, 0.5888, 0.814], ["Hf", 0.9034, 0.1091, 0.9082], ["Hf", 0.3821, 0.2299, 0.5885], ["Hf", 0.7845, 0.1841, 0.6481], ["O", 0.9043, 0.1681, 0.5159], ["O", 0.0488, 0.6191, 0.8912], ["O", 0.3462, 0.3988, 0.4854], ["O", 0.7363, 0.1618, 0.5905], ["O", 0.9485, 0.4117, 0.7429], ["O", 0.8503, 0.5075, 0.574], ["O", 0.2219, 0.2744, 0.5407], ["O", 0.9957, 0.2872, 0.5929], ["Hf", 0.805, 0.0398, 0.5426], ["O", 0.3699, 0.0763, 0.8248], ["O", 0.1715, 0.0269, 0.8619], ["O", 0.4243, 0.9627, 0.8866], ["Hf", 0.0466, 0.7904, 0.7222], ["Hf", 0.8933, 0.8762, 0.8612], ["O", 0.158, 0.6414, 0.6216], ["O", 0.3307, 0.5968, 0.5455], ["O", 0.6009, 0.1507, 0.8677], ["Hf", 0.7783, 0.2328, 0.8141], ["Hf", 0.3085, 0.8572, 0.7226], ["O", 0.0456, 0.7924, 0.7853], ["O", 0.5244, 0.1274, 0.7554], ["O", 0.3244, 0.8832, 0.6605], ["Hf", 0.3784, 0.7604, 0.5448], ["O", 0.59, 0.9671, 0.9415], ["O", 0.6595, 0.1956, 0.6831], ["Hf", 0.1003, 0.2616, 0.6515], ["O", 0.8682, 0.9391, 0.4955], ["Hf", 0.632, 0.7478, 0.8263], ["O", 0.2934, 0.5372, 0.9159], ["Hf", 0.8542, 0.974, 0.7669], ["Hf", 0.134, 0.6474, 0.5561], ["Hf", 0.7718, 0.3054, 0.9334], ["O", 0.7222, 0.9095, 0.5606], ["O", 0.2476, 0.8603, 0.8201], ["O", 0.7008, 0.6676, 0.5856], ["O", 0.0592, 0.4217, 0.6484], ["O", 0.3514, 0.268, 0.7465], ["Hf", 0.2643, 0.0515, 0.6462], ["O", 0.6144, 0.4297, 0.5818], ["Hf", 0.62, 0.2584, 0.7391], ["Hf", 0.1238, 0.9533, 0.8036], ["O", 0.1372, 0.6381, 0.4928], ["Hf", 0.6176, 0.8132, 0.588], ["O", 0.8545, 0.8092, 0.6328], ["O", 0.941, 0.0849, 0.7419], ["O", 0.051, 0.8399, 0.6602], ["Hf", 0.9653, 0.4312, 0.8008], ["O", 0.3614, 0.7381, 0.7617], ["O", 0.5985, 0.8071, 0.7724], ["O", 0.3397, 0.4909, 0.7775], ["Hf", 0.3116, 0.1025, 0.8825], ["O", 0.2405, 0.0261, 0.937], ["O", 0.5475, 0.5531, 0.5227], ["O", 0.8093, 0.4134, 0.8218], ["O", 0.1098, 0.1486, 0.4923], ["O", 0.9493, 0.2358, 0.9484], ["Hf", 0.868, 0.6742, 0.5992], ["O", 0.6088, 0.2815, 0.9519], ["O", 0.5045, 0.8738, 0.5425], ["O", 0.3991, 0.2146, 0.9171], ["Hf", 0.315, 0.3762, 0.9085], ["Hf", 0.7156, 0.7502, 0.9359], ["O", 0.7924, 0.9928, 0.8837], ["O", 0.7629, 0.3608, 0.6393], ["Hf", 0.1988, 0.8006, 0.6349], ["O", 0.7753, 0.6492, 0.5081], ["O", 0.9864, 0.9699, 0.9131], ["Hf", 0.0344, 0.2601, 0.532], ["Hf", 0.4799, 0.5372, 0.5836], ["O", 0.2834, 0.7882, 0.9086], ["O", 0.5735, 0.3858, 0.7095], ["Hf", 0.5415, 0.2773, 0.8953], ["Hf", 0.6519, 0.4648, 0.8348], ["O", 0.9499, 0.2494, 0.8016], ["Hf", 0.8765, 0.5826, 0.885], ["O", 0.784, 0.8472, 0.974]]}, "structure_after_r2scan": {"lattice_angstrom": [[12.219, 0.0, 0.0], [0.0, 12.219, 0.0], [0.0, 0.0, 32.694]], "sites_fractional": [["In", 0.9864, 0.0233, 0.4643], ["In", 0.2479, 0.2195, 0.4672], ["In", 0.0264, 0.5002, 0.4703], ["In", 0.2301, 0.7414, 0.4503], ["In", 0.4837, 0.9298, 0.4807], ["In", 0.7925, 0.2505, 0.4755], ["In", 0.4848, 0.4792, 0.465], ["In", 0.7956, 0.772, 0.4717], ["As", 0.139, 0.3683, 0.4207], ["As", 0.3934, 0.1001, 0.4298], ["As", 0.1116, 0.8895, 0.4179], ["As", 0.3779, 0.6179, 0.4166], ["As", 0.6351, 0.3678, 0.4251], ["As", 0.8682, 0.1362, 0.4136], ["As", 0.6328, 0.8622, 0.4266], ["As", 0.8926, 0.624, 0.423], ["In", 0.0052, 0.2572, 0.3731], ["In", 0.2558, 0.0044, 0.3756], ["In", 0.0006, 0.7499, 0.3727], ["In", 0.2497, 0.496, 0.3722], ["In", 0.5042, 0.2488, 0.3778], ["In", 0.7427, 0.9969, 0.3751], ["In", 0.504, 0.751, 0.3744], ["In", 0.7507, 0.5017, 0.3771], ["As", 0.125, 0.125, 0.327], ["As", 0.375, 0.375, 0.327], ["As", 0.125, 0.625, 0.327], ["As", 0.375, 0.875, 0.327], ["As", 0.625, 0.125, 0.327], ["As", 0.875, 0.375, 0.327], ["As", 0.625, 0.625, 0.327], ["As", 0.875, 0.875, 0.327], ["In", 0.0, 0.0, 0.2803], ["In", 0.25, 0.25, 0.2803], ["In", 0.0, 0.5, 0.2803], ["In", 0.25, 0.75, 0.2803], ["In", 0.5, 0.0, 0.2803], ["In", 0.75, 0.25, 0.2803], ["In", 0.5, 0.5, 0.2803], ["In", 0.75, 0.75, 0.2803], ["As", 0.125, 0.375, 0.2336], ["As", 0.375, 0.125, 0.2336], ["As", 0.125, 0.875, 0.2336], ["As", 0.375, 0.625, 0.2336], ["As", 0.625, 0.375, 0.2336], ["As", 0.875, 0.125, 0.2336], ["As", 0.625, 0.875, 0.2336], ["As", 0.875, 0.625, 0.2336], ["In", 0.0, 0.25, 0.1869], ["In", 0.25, 0.0, 0.1869], ["In", 0.0, 0.75, 0.1869], ["In", 0.25, 0.5, 0.1869], ["In", 0.5, 0.25, 0.1869], ["In", 0.75, 0.0, 0.1869], ["In", 0.5, 0.75, 0.1869], ["In", 0.75, 0.5, 0.1869], ["As", 0.125, 0.125, 0.1402], ["As", 0.375, 0.375, 0.1402], ["As", 0.125, 0.625, 0.1402], ["As", 0.375, 0.875, 0.1402], ["As", 0.625, 0.125, 0.1402], ["As", 0.875, 0.375, 0.1402], ["As", 0.625, 0.625, 0.1402], ["As", 0.875, 0.875, 0.1402], ["In", 0.9963, 0.0033, 0.0922], ["In", 0.249, 0.247, 0.0916], ["In", 0.0008, 0.5011, 0.0932], ["In", 0.2503, 0.7495, 0.0922], ["In", 0.4947, 0.0061, 0.0936], ["In", 0.7453, 0.2519, 0.0926], ["In", 0.4914, 0.5081, 0.0946], ["In", 0.7507, 0.7542, 0.0928], ["As", 0.1129, 0.365, 0.0451], ["As", 0.3811, 0.1301, 0.0402], ["As", 0.1378, 0.8881, 0.044], ["As", 0.3557, 0.6058, 0.0443], ["As", 0.6241, 0.3963, 0.048], ["As", 0.8435, 0.0998, 0.0467], ["As", 0.6211, 0.8824, 0.0485], ["As", 0.8906, 0.6401, 0.0447], ["In", 0.9462, 0.2577, 0.0122], ["In", 0.2842, 0.9808, 0.9923], ["In", 0.048, 0.7335, 0.9993], ["In", 0.2399, 0.4621, 0.9902], ["In", 0.4951, 0.2832, 0.9997], ["In", 0.7055, 0.99, 0.9842], ["In", 0.4848, 0.7508, 0.0127], ["In", 0.7649, 0.5131, 0.0016], ["O", 0.7802, 0.2406, 0.7502], ["O", 0.1289, 0.3341, 0.7857], ["O", 0.9512, 0.3519, 0.4929], ["O", 0.0564, 0.3722, 0.8522], ["Hf", 0.0986, 0.5436, 0.6692], ["Hf", 0.5923, 0.9635, 0.7669], ["O", 0.1451, 0.6019, 0.9767], ["O", 0.2135, 0.4627, 0.696], ["Hf", 0.0262, 0.329, 0.9083], ["O", 0.4763, 0.2106, 0.54], ["O", 0.9201, 0.236, 0.6696], ["O", 0.16, 0.3546, 0.9393], ["O", 0.7704, 0.5866, 0.9426], ["O", 0.8155, 0.3563, 0.9872], ["O", 0.7095, 0.9408, 0.7255], ["O", 0.8947, 0.8378, 0.7207], ["O", 0.8433, 0.0097, 0.6547], ["O", 0.6372, 0.8462, 0.642], ["O", 0.1741, 0.0975, 0.7822], ["O", 0.0216, 0.615, 0.7151], ["O", 0.8144, 0.2131, 0.8764], ["O", 0.1703, 0.8968, 0.7425], ["Hf", 0.9047, 0.4008, 0.6156], ["Hf", 0.0828, 0.6642, 0.8299], ["Hf", 0.9952, 0.95, 0.6259], ["O", 0.7318, 0.5923, 0.8493], ["Hf", 0.374, 0.6116, 0.8082], ["O", 0.3593, 0.3886, 0.5809], ["Hf", 0.7726, 0.8731, 0.6733], ["O", 0.3542, 0.8114, 0.4867], ["O", 0.3714, 0.3612, 0.968], ["Hf", 0.5939, 0.3687, 0.6482], ["O", 0.8858, 0.4189, 0.9105], ["O", 0.0506, 0.8042, 0.8589], ["O", 0.0793, 0.076, 0.6503], ["O", 0.85, 0.7342, 0.8943], ["Hf", 0.3967, 0.8764, 0.8194], ["O", 0.565, 0.9282, 0.8261], ["O", 0.1112, 0.2518, 0.7094], ["O", 0.4552, 0.741, 0.849], ["O", 0.2474, 0.2076, 0.6317], ["O", 0.6886, 0.1336, 0.5118], ["O", 0.4187, 0.9327, 0.7588], ["Hf", 0.4481, 0.8156, 0.9184], ["O", 0.7696, 0.1202, 0.9483], ["Hf", 0.9524, 0.2321, 0.7325], ["O", 0.9878, 0.6963, 0.5619], ["O", 0.6246, 0.3016, 0.8017], ["O", 0.1111, 0.4759, 0.537], ["O", 0.1006, 0.7891, 0.9427], ["O", 0.5211, 0.2455, 0.6189], ["O", 0.9612, 0.9596, 0.8127], ["O", 0.784, 0.8233, 0.8153], ["Hf", 0.2411, 0.3746, 0.7448], ["O", 0.243, 0.2412, 0.8644], ["O", 0.0252, 0.1794, 0.8811], ["Hf", 0.1115, 0.2064, 0.8279], ["O", 0.5006, 0.4972, 0.641], ["O", 0.7313, 0.0566, 0.7931], ["O", 0.4435, 0.3852, 0.8719], ["Hf", 0.2653, 0.4162, 0.5325], ["O", 0.4763, 0.6868, 0.5877], ["O", 0.2378, 0.7666, 0.5683], ["O", 0.3694, 0.0559, 0.6017], ["O", 0.925, 0.5574, 0.6403], ["O", 0.9519, 0.5664, 0.8228], ["O", 0.9337, 0.9964, 0.575], ["Hf", 0.7052, 0.5151, 0.5377], ["Hf", 0.3432, 0.1019, 0.7577], ["O", 0.2116, 0.7207, 0.6953], ["O", 0.6672, 0.3787, 0.8869], ["Hf", 0.6218, 0.9857, 0.8805], ["O", 0.3034, 0.033, 0.7035], ["O", 0.2334, 0.6188, 0.8435], ["O", 0.3925, 0.8586, 0.9752], ["O", 0.715, 0.3534, 0.5189], ["Hf", 0.629, 0.2413, 0.5544], ["Hf", 0.188, 0.6416, 0.9184], ["O", 0.6313, 0.8037, 0.8848], ["O", 0.1592, 0.9281, 0.6086], ["O", 0.5528, 0.7154, 0.9536], ["Hf", 0.1442, 0.8967, 0.9002], ["O", 0.5443, 0.573, 0.8126], ["Hf", 0.9, 0.0953, 0.9086], ["Hf", 0.3836, 0.213, 0.5901], ["Hf", 0.7824, 0.1655, 0.6464], ["O", 0.9053, 0.1421, 0.514], ["O", 0.0419, 0.6022, 0.8914], ["O", 0.3467, 0.3865, 0.4824], ["O", 0.732, 0.1398, 0.5887], ["O", 0.9493, 0.3943, 0.7425], ["O", 0.8493, 0.4947, 0.5707], ["O", 0.205, 0.2626, 0.5341], ["O", 0.9847, 0.2715, 0.5873], ["Hf", 0.8004, 0.0219, 0.5406], ["O", 0.3658, 0.0571, 0.8199], ["O", 0.157, 0.0373, 0.8561], ["O", 0.4262, 0.9501, 0.8832], ["Hf", 0.0501, 0.7676, 0.721], ["Hf", 0.889, 0.8652, 0.86], ["O", 0.1574, 0.6199, 0.6179], ["O", 0.3206, 0.5782, 0.5429], ["O", 0.6021, 0.1403, 0.8639], ["Hf", 0.7727, 0.2169, 0.8144], ["Hf", 0.3091, 0.8456, 0.7203], ["O", 0.063, 0.7654, 0.7831], ["O", 0.5211, 0.1126, 0.7518], ["O", 0.3233, 0.8682, 0.6577], ["Hf", 0.3781, 0.7397, 0.5416], ["O", 0.5834, 0.9567, 0.9383], ["O", 0.6607, 0.1797, 0.6822], ["Hf", 0.0942, 0.2415, 0.6505], ["O", 0.8612, 0.9244, 0.4917], ["Hf", 0.6292, 0.733, 0.8249], ["O", 0.2901, 0.5181, 0.9212], ["Hf", 0.8495, 0.9547, 0.7649], ["Hf", 0.1329, 0.6368, 0.5518], ["Hf", 0.7682, 0.2936, 0.9327], ["O", 0.7183, 0.8871, 0.5553], ["O", 0.24, 0.8637, 0.8343], ["O", 0.7029, 0.6533, 0.5839], ["O", 0.0582, 0.4023, 0.6416], ["O", 0.3488, 0.2565, 0.7453], ["Hf", 0.2565, 0.0325, 0.6429], ["O", 0.6058, 0.4153, 0.5807], ["Hf", 0.619, 0.2439, 0.7383], ["Hf", 0.1241, 0.9414, 0.8014], ["O", 0.1318, 0.6499, 0.4899], ["Hf", 0.6148, 0.7959, 0.5855], ["O", 0.8645, 0.8, 0.63], ["O", 0.9332, 0.0671, 0.7392], ["O", 0.0563, 0.8177, 0.6597], ["Hf", 0.9632, 0.4091, 0.8009], ["O", 0.3477, 0.7424, 0.7736], ["O", 0.5876, 0.7908, 0.7718], ["O", 0.3186, 0.49, 0.7766], ["Hf", 0.3125, 0.0866, 0.8779], ["O", 0.2402, 0.0098, 0.9302], ["O", 0.5386, 0.5424, 0.5226], ["O", 0.8049, 0.3931, 0.8191], ["O", 0.1035, 0.1349, 0.486], ["O", 0.9435, 0.2257, 0.9483], ["Hf", 0.8678, 0.659, 0.5985], ["O", 0.6046, 0.2702, 0.9493], ["O", 0.5017, 0.8562, 0.541], ["O", 0.3991, 0.197, 0.913], ["Hf", 0.312, 0.3555, 0.9082], ["Hf", 0.713, 0.7406, 0.9346], ["O", 0.7886, 0.9853, 0.8805], ["O", 0.7582, 0.3407, 0.6339], ["Hf", 0.2011, 0.7796, 0.6333], ["O", 0.7573, 0.6308, 0.503], ["O", 0.9883, 0.9578, 0.9064], ["Hf", 0.0281, 0.2441, 0.5276], ["Hf", 0.4695, 0.5167, 0.5831], ["O", 0.289, 0.7717, 0.909], ["O", 0.5775, 0.3725, 0.7084], ["Hf", 0.5396, 0.2657, 0.8923], ["Hf", 0.6502, 0.4512, 0.8323], ["O", 0.9449, 0.2285, 0.8014], ["Hf", 0.8726, 0.5709, 0.8848], ["O", 0.7828, 0.8429, 0.9698]]}, "definitions": "The barrier for holes is the channel's valence edge less the insulator's, and that for electrons is the insulator's conduction edge less the channel's. By our own rule, the glass's valence edge passes over one filled level for every 20 anions, which in oxides usually puts it 0.2 to 0.7 eV under the highest, and with nitrogen can put it further. Its conduction edge passes over up to as many empty levels that are spread over fewer than ten atoms.", "run_times": ["r²SCAN and HSE06 on the channel's crystal in our DFT code (8 atoms): 52 s on 16 vCPUs (AMD EPYC).", "melt, quench and vibrations of the glass with PET-MAD, 6 runs (99 atoms): 858 to 1,550 s each on 4 vCPUs (AMD EPYC, Intel Xeon).", "r²SCAN relaxation of the glass in our DFT code, 6 runs (99 atoms): 121 to 575 s each on 16 vCPUs (AMD EPYC, Intel Xeon).", "levels of the glass in our DFT code, once with HSE06 and twice with dielectric-dependent PBE0, 6 runs (99 atoms): 457 to 883 s each on 16 vCPUs (AMD EPYC, Intel Xeon).", "melt and quench of the insulator on the channel with PET-MAD, 10 runs (250 atoms): 777 to 1,558 s each on 16 vCPUs (AMD EPYC, Intel Xeon).", "r²SCAN relaxation of the stack in our DFT code, 10 runs (250 atoms): 407 to 1,021 s each on 16 vCPUs (AMD EPYC, Intel Xeon)."]}